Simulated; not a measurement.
{"formula": "Ti3O5", "space_group": "Cmc2_1", "property": "magnetic ground state among collinear orders", "method": {"name": "r²SCAN+U (U = 1.4 eV on Ti)", "program": "dft", "known_error": "On oxides and halides with a U in our tests, it told rightly whether a magnet has a net moment or is an antiferromagnet in 158 of 184, missed measured ordered moments by 0.3 μB on average, and gave an order to 10 of 11 that really have none."}, "notes": ["The moments are spins alone, and a site's is that within a sphere whose radius is about 0.4 of its atom's shortest bond.", "A label such as Ti3 counts that element's sites, in the structure's order.", "A U can give moments to a compound with one d electron that really has none, as it does the metal SrVO₃, and VO₂, whose ions really pair.", "With a U, an order of the d orbitals can distort a crystal far more than it really does."], "caution": "Some of these results are doubtful; see the notes after them.", "structure": {"cell": {"a": 3.784, "b": 9.983, "c": 10.021}, "sites": [["Ti", "4a", 0, 0.1309, 0], ["Ti", "4a", 0, 0.1354, 0.376], ["Ti", "4a", 0, 0.1947, 0.6881], ["O", "4a", 0, 0.0427, 0.5575], ["O", "4a", 0, 0.0556, 0.8215], ["O", "4a", 0, 0.2268, 0.1785], ["O", "4a", 0, 0.3122, 0.8702], ["O", "4a", 0, 0.3171, 0.5057]], "relaxed_in": "r²SCAN+U (U = 1.4 eV on Ti)", "starting_structure": "a calculated one from the Materials Project"}, "values": {"magnetic_order": "antiferromagnetic", "kind_of_order_is_decided_in_this_method": true, "net_moment_μB_per_formula_unit": 0.0, "site_moments_μB": {"Ti3": [0.66, -0.66], "Ti2": [0.64, -0.64], "Ti1": [0.06, -0.06]}, "list_of_orders": [{"order": "the ground state's order (spins opposed in 2/3 of the Ti2–Ti3 pairs at 3.17 Å, none of the Ti3–Ti3 pairs at 3.78 Å, none of the Ti2–Ti2 pairs at 3.78 Å and none of the Ti2–Ti3 pairs at 3.79 Å)", "energy_meV_per_magnetic_atom": -5.1}, {"order": "spins opposed in 1/3 of the Ti2–Ti3 pairs at 3.17 Å, all of the Ti3–Ti3 pairs at 3.78 Å, all of the Ti2–Ti2 pairs at 3.78 Å and none of the Ti2–Ti3 pairs at 3.79 Å", "energy_meV_per_magnetic_atom": -4.3}, {"order": "spins opposed in 2/3 of the Ti2–Ti3 pairs at 3.17 Å, all of the Ti3–Ti3 pairs at 3.78 Å, all of the Ti2–Ti2 pairs at 3.78 Å and none of the Ti2–Ti3 pairs at 3.79 Å", "energy_meV_per_magnetic_atom": -0.6}, {"order": "parallel spins", "energy_meV_per_magnetic_atom": 0}, {"order": "spins opposed in 1/3 of the Ti2–Ti3 pairs at 3.17 Å, all of the Ti3–Ti3 pairs at 3.78 Å, all of the Ti2–Ti2 pairs at 3.78 Å and all of the Ti2–Ti3 pairs at 3.79 Å", "energy_meV_per_magnetic_atom": 3.5}]}, "ground_state": {"method": "r²SCAN+U", "program": "dft", "energy_above_hull_meV_per_atom": 0}, "notes_on_the_results": {"notes": ["By their coarse meshes of k-points, the list's energies can be several meV off.", "The crystal's relaxation began in space group Cmcm with 16 atoms in the primitive cell, and didn't keep that symmetry.", "Spins are opposed in all of the Ti2–Ti3 pairs at 3.16 Å and in none at 3.18 Å. The spins form alternating (100) layers, 1.9 Å apart. The pairs that O bridges at over 140° are Ti–O–Ti at 3.79 Å (149 to 152°), all parallel.", "This is the lowest state found from 15 collinear starts. The list's distances and energies, per magnetic atom, are from rougher runs with fewer k-points, on the structure relaxed from parallel spins. With the two compared states relaxed and with the full k-points, this state lies 6.0 meV per magnetic atom below parallel spins. The list leaves out further states, from −0.5 up. The atoms that count as magnetic here are 2/3 of the Ti.", "The electrons with a U may settle in several states, and this is the lowest that a search found in this cell. The orbitals with a U have less symmetry than the starting structure, and the atoms were free to follow."]}}